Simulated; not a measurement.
{"material": "monolayer PbI₂ on Pt(100)", "family": "contacts to monolayer semiconductors", "design": {"channel": "PbI2", "contact": "Pt", "face": "(100)"}, "system": "monolayer PbI₂ on Pt(100)", "channel": "PbI₂", "contact": "Pt", "contact_structure": "fcc", "contact_face": "(100)", "method": "One unstrained sheet on a slab of the contact, relaxed in r²SCAN+rVV10 by our DFT code, with 0.1 eV of Gaussian smearing, from a structure that the learned potential PET-MAD had chosen and relaxed. The Fermi level and the electrostatic potential are from r²SCAN+rVV10 single points in our DFT code. The work of separation is from r²SCAN+rVV10 single points on the whole and its two parts, in our DFT code. The free sheet's HSE06 band edges, from our DFT code, with spin–orbit shifts from HSE06 runs with and without the coupling in our DFT code, are placed by the electrostatic potential at the sheet's innermost atoms. The values are the cells' weighted mean. The check against measurements used spin–orbit shifts from r²SCAN+rVV10 in VASP, and wasn't repeated with the shifts that are used here.", "check_against_measurements": {"summary": "Against published spectra of 18 monolayers on clean conductors (such as those of Bruix et al.), hole barriers were 0.20 eV off (root mean square, and 0.64 at worst), and the change from one channel to another 0.13 eV off, while three monolayer transistors' electron barriers (Xing et al. and Liu et al.) were 0.16 to 0.63 eV under the calculated ones. The change from one contact to another is much less sure: in those spectra it was 0.23 eV off, no better than predicting no change (0.20), and in devices, mostly of thicker flakes that were calculated as one sheet, it was 0.34 eV off against 0.42, a gain that rests on one laboratory's series, with only 5 of 14 large calculated changes measured at half their size or more. One more measured contact gave no result, as its relaxation didn't settle. A later comparison, with one spectrum each of MoSSe, WSSe, PtTe₂, phosphorene, arsenene and PbI₂ (such as that of Sakano et al.), was worse: their hole barriers were 0.38 eV off (0.73 for phosphorene), and a change of channel 0.41 eV, against 0.73 for predicting none. Beyond those, only the dichalcogenides of Mo and W, PtSe₂, InSe and GaSe were compared. The other properties, the metallic compounds and most of the other contacts weren't.", "properties": {"electron barrier": {"bar": "missed, with an error of 0.23 eV in a change of contact in spectra, against 0.20 for predicting no change, though it met the bar in devices and, over all the spectra, for a change of channel", "least_change_taken_as_resolved": "0.45 eV"}, "hole barrier": {"bar": "missed, with an error of 0.23 eV in a change of contact in spectra, against 0.20 for predicting no change, though it met the bar in devices and, over all the spectra, for a change of channel", "least_change_taken_as_resolved": "0.45 eV"}}, "failed": {"a barrier's change between two contacts, against spectra": "an error in a change of 0.23 eV, against a bar of 0.40 and 0.20 for predicting no change, though it beat that against devices"}}, "limits": "This is an ideal, clean and static contact to an undoped sheet, unlike a metal that is evaporated straight onto one. The free sheet's edges are moved rigidly, which leaves out the contact's screening of the gap and the mixing of their states. Barriers read from transistors can be far lower. Only pure Fe, Co and Ni have spin, and no charge density wave is looked for, though a contact's free top layer can relax into one. The sheet can shift one thin slab's work function by up to about 0.3 eV.", "caution": "Some of these results are doubtful; see the notes after them.", "definitions": "The electron barrier is the sheet's conduction edge less the Fermi level, and the hole barrier the Fermi level less its valence edge. The spacing is between the two facing planes of atoms. The work of separation parts the two without letting either relax.", "free_sheet": {"structure": "1T", "lattice_A": [4.556, 4.556], "ionisation_energy_eV": 6.732, "electron_affinity_eV": 4.278}, "values": {"electron_barrier_eV": 1.047, "hole_barrier_eV": 1.407, "work_function_of_slab_underside_eV": 5.798, "vacuum_level_change_on_adding_sheet_eV": -0.768, "rigid_work_of_separation_J_per_m2": 1.653, "spacing_between_outer_planes_A": 2.358}, "cells": [{"contact_thickness": "5 planes", "contact_strains": [0.0156, 0.0052], "area_A2": 125.82, "weight": 0.5, "values": {"electron_barrier_eV": 1.052, "hole_barrier_eV": 1.402, "work_function_of_slab_underside_eV": 5.793, "vacuum_level_change_on_adding_sheet_eV": -0.756, "rigid_work_of_separation_J_per_m2": 1.654, "spacing_between_outer_planes_A": 2.364}, "largest_force_eV_per_A": 0.037, "structure_from_learned_potential": {"cell_A": [[0.0, 7.891, 0.0], [-15.945, -3.945, 0.0], [0.0, 0.0, 28.337]], "symbols": ["I", "Pb", "I", "I", "Pb", "I", "I", "Pb", "I", "I", "Pb", "I", "I", "Pb", "I", "I", "Pb", "I", "I", "Pb", "I", "Pt", "Pt", "Pt", "Pt", "Pt", "Pt", "Pt", "Pt", "Pt", "Pt", "Pt", "Pt", "Pt", "Pt", "Pt", "Pt", "Pt", "Pt", "Pt", "Pt", "Pt", "Pt", "Pt", "Pt", "Pt", "Pt", "Pt", "Pt", "Pt", "Pt", "Pt", "Pt", "Pt", "Pt", "Pt", "Pt", "Pt", "Pt", "Pt", "Pt", "Pt", "Pt", "Pt", "Pt", "Pt", "Pt", "Pt", "Pt", "Pt", "Pt", "Pt", "Pt", "Pt", "Pt", "Pt", "Pt", "Pt", "Pt", "Pt", "Pt", "Pt", "Pt", "Pt", "Pt", "Pt", "Pt", "Pt", "Pt", "Pt", "Pt", "Pt", "Pt", "Pt", "Pt", "Pt", "Pt", "Pt", "Pt", "Pt", "Pt"], "positions_A": [[-24.003, 3.884, 20.114], [-23.947, 5.899, 16.903], [-20.776, 4.875, 16.98], [-19.796, 3.97, 20.863], [-19.546, 6.687, 19.3], [-17.079, 5.19, 17.139], [-22.299, 7.763, 19.659], [-22.784, 10.136, 17.172], [-19.159, 9.052, 17.03], [-15.194, 4.099, 21.2], [-15.209, 6.744, 19.351], [-13.268, 5.26, 17.298], [-17.435, 8.155, 21.303], [-17.45, 10.655, 19.343], [-15.159, 9.129, 17.127], [-10.627, 3.896, 20.976], [-10.718, 6.716, 19.539], [-9.681, 4.943, 17.12], [-13.111, 8.11, 21.337], [-12.943, 10.616, 19.357], [-11.242, 8.894, 17.096], [0.016, -0.004, 14.746], [-0.03, 3.935, 14.751], [-2.038, 2.037, 14.73], [-3.926, -0.059, 14.697], [-1.93, 5.945, 14.75], [-4.063, 3.907, 14.743], [-6.037, 1.998, 14.793], [-7.938, -0.048, 14.855], [-9.98, -1.857, 14.734], [-5.971, 5.906, 14.645], [-7.932, 3.968, 14.79], [-9.912, 1.981, 14.736], [-12.052, -0.032, 14.747], [-14.018, -1.96, 14.773], [-11.953, 3.935, 14.708], [-13.928, 2.034, 14.752], [-13.952, 3.945, 12.795], [-13.952, 0.0, 12.795], [0.0, 1.973, 12.795], [-1.993, 0.0, 12.795], [0.0, 5.918, 12.795], [-1.993, 3.945, 12.795], [-3.986, 1.973, 12.795], [-5.979, 0.0, 12.795], [-7.972, -1.973, 12.795], [-3.986, 5.918, 12.795], [-5.979, 3.945, 12.795], [-7.972, 1.973, 12.795], [-9.966, 0.0, 12.795], [-11.959, -1.973, 12.795], [-9.966, 3.945, 12.795], [-11.959, 1.973, 12.795], [-11.959, 3.945, 10.843], [-11.959, 0.0, 10.843], [-13.952, -1.973, 10.843], [0.0, 0.0, 10.843], [-13.952, 1.973, 10.843], [0.0, 3.945, 10.843], [-1.993, 1.973, 10.843], [-3.986, 0.0, 10.843], [-5.979, 5.918, 10.843], [-1.993, 5.918, 10.843], [-3.986, 3.945, 10.843], [-5.979, 1.973, 10.843], [-7.972, 0.0, 10.843], [-9.966, -1.973, 10.843], [-7.972, 3.945, 10.843], [-9.966, 1.973, 10.843], [-9.966, 3.945, 8.893], [-9.966, 0.0, 8.893], [-11.959, -1.973, 8.893], [-13.952, 3.945, 8.893], [-11.959, 1.973, 8.893], [-13.952, 0.0, 8.893], [-15.945, -1.973, 8.893], [-1.993, 0.0, 8.893], [-3.986, 5.918, 8.893], [-15.945, 1.973, 8.893], [-1.993, 3.945, 8.893], [-3.986, 1.973, 8.893], [-5.979, 0.0, 8.893], [-7.972, -1.973, 8.893], [-5.979, 3.945, 8.893], [-7.972, 1.973, 8.893], [-7.972, 3.945, 7.0], [-7.972, 0.0, 7.0], [-9.966, -1.973, 7.0], [-11.959, 3.945, 7.0], [-9.966, 1.973, 7.0], [-11.959, 0.0, 7.0], [-13.952, -1.973, 7.0], [0.0, 0.0, 7.0], [-1.993, 5.918, 7.0], [-13.952, 1.973, 7.0], [0.0, 3.945, 7.0], [-1.993, 1.973, 7.0], [-3.986, 0.0, 7.0], [-5.979, 5.918, 7.0], [-3.986, 3.945, 7.0], [-5.979, 1.973, 7.0]]}, "structure_after_dft": {"cell_A": [[0.0, 7.891, 0.0], [-15.945, -3.945, 0.0], [0.0, 0.0, 28.337]], "symbols": ["I", "Pb", "I", "I", "Pb", "I", "I", "Pb", "I", "I", "Pb", "I", "I", "Pb", "I", "I", "Pb", "I", "I", "Pb", "I", "Pt", "Pt", "Pt", "Pt", "Pt", "Pt", "Pt", "Pt", "Pt", "Pt", "Pt", "Pt", "Pt", "Pt", "Pt", "Pt", "Pt", "Pt", "Pt", "Pt", "Pt", "Pt", "Pt", "Pt", "Pt", "Pt", "Pt", "Pt", "Pt", "Pt", "Pt", "Pt", "Pt", "Pt", "Pt", "Pt", "Pt", "Pt", "Pt", "Pt", "Pt", "Pt", "Pt", "Pt", "Pt", "Pt", "Pt", "Pt", "Pt", "Pt", "Pt", "Pt", "Pt", "Pt", "Pt", "Pt", "Pt", "Pt", "Pt", "Pt", "Pt", "Pt", "Pt", "Pt", "Pt", "Pt", "Pt", "Pt", "Pt", "Pt", "Pt", "Pt", "Pt", "Pt", "Pt", "Pt", "Pt", "Pt", "Pt", "Pt"], "positions_A": [[-24.072, 3.95, 20.145], [-23.924, 6.0, 16.861], [-20.777, 4.889, 16.953], [-19.849, 3.956, 20.796], [-19.456, 6.678, 19.28], [-17.032, 5.039, 17.032], [-22.108, 7.865, 19.715], [-22.869, 10.303, 17.119], [-19.15, 9.044, 16.985], [-15.219, 4.163, 21.09], [-15.348, 6.839, 19.296], [-13.315, 5.501, 17.337], [-17.568, 8.221, 21.414], [-17.497, 10.604, 19.339], [-15.145, 9.181, 17.081], [-10.592, 3.851, 20.862], [-10.759, 6.713, 19.547], [-9.727, 4.956, 17.148], [-13.255, 8.238, 21.194], [-12.953, 10.726, 19.174], [-11.2, 8.927, 17.043], [0.043, -0.025, 14.714], [-0.024, 3.913, 14.709], [-2.046, 2.045, 14.714], [-3.922, -0.072, 14.68], [-1.915, 5.938, 14.73], [-4.071, 3.916, 14.715], [-6.038, 2.008, 14.752], [-7.954, -0.035, 14.827], [-9.981, -1.905, 14.737], [-5.971, 5.912, 14.645], [-7.945, 3.975, 14.714], [-9.912, 1.994, 14.715], [-12.033, -0.041, 14.71], [-13.983, -1.978, 14.756], [-11.948, 3.935, 14.652], [-13.907, 2.027, 14.73], [-13.952, 3.945, 12.765], [-13.952, 0.0, 12.765], [0.0, 1.973, 12.765], [-1.993, 0.0, 12.765], [0.0, 5.918, 12.765], [-1.993, 3.945, 12.765], [-3.986, 1.973, 12.765], [-5.979, 0.0, 12.765], [-7.972, -1.973, 12.765], [-3.986, 5.918, 12.765], [-5.979, 3.945, 12.765], [-7.972, 1.973, 12.765], [-9.966, 0.0, 12.765], [-11.959, -1.973, 12.765], [-9.966, 3.945, 12.765], [-11.959, 1.973, 12.765], [-11.959, 3.945, 10.845], [-11.959, 0.0, 10.845], [-13.952, -1.973, 10.845], [0.0, 0.0, 10.845], [-13.952, 1.973, 10.845], [0.0, 3.945, 10.845], [-1.993, 1.973, 10.845], [-3.986, 0.0, 10.845], [-5.979, 5.918, 10.845], [-1.993, 5.918, 10.845], [-3.986, 3.945, 10.845], [-5.979, 1.973, 10.845], [-7.972, 0.0, 10.845], [-9.966, -1.973, 10.845], [-7.972, 3.945, 10.845], [-9.966, 1.973, 10.845], [-9.966, 3.945, 8.934], [-9.966, 0.0, 8.934], [-11.959, -1.973, 8.934], [-13.952, 3.945, 8.934], [-11.959, 1.973, 8.934], [-13.952, 0.0, 8.934], [-15.945, -1.973, 8.934], [-1.993, 0.0, 8.934], [-3.986, 5.918, 8.934], [-15.945, 1.973, 8.934], [-1.993, 3.945, 8.934], [-3.986, 1.973, 8.934], [-5.979, 0.0, 8.934], [-7.972, -1.973, 8.934], [-5.979, 3.945, 8.934], [-7.972, 1.973, 8.934], [-7.972, 3.945, 7.052], [-7.972, 0.0, 7.052], [-9.966, -1.973, 7.052], [-11.959, 3.945, 7.052], [-9.966, 1.973, 7.052], [-11.959, 0.0, 7.052], [-13.952, -1.973, 7.052], [0.0, 0.0, 7.052], [-1.993, 5.918, 7.052], [-13.952, 1.973, 7.052], [0.0, 3.945, 7.052], [-1.993, 1.973, 7.052], [-3.986, 0.0, 7.052], [-5.979, 5.918, 7.052], [-3.986, 3.945, 7.052], [-5.979, 1.973, 7.052]]}}, {"contact_thickness": "6 planes", "contact_strains": [0.0156, 0.0052], "area_A2": 125.82, "weight": 0.5, "values": {"electron_barrier_eV": 1.042, "hole_barrier_eV": 1.412, "work_function_of_slab_underside_eV": 5.803, "vacuum_level_change_on_adding_sheet_eV": -0.78, "rigid_work_of_separation_J_per_m2": 1.652, "spacing_between_outer_planes_A": 2.352}, "largest_force_eV_per_A": 0.03, "structure_from_learned_potential": {"cell_A": [[0.0, 7.891, 0.0], [-15.945, -3.945, 0.0], [0.0, 0.0, 30.31]], "symbols": ["I", "Pb", "I", "I", "Pb", "I", "I", "Pb", "I", "I", "Pb", "I", "I", "Pb", "I", "I", "Pb", "I", "I", "Pb", "I", "Pt", "Pt", "Pt", "Pt", "Pt", "Pt", "Pt", "Pt", "Pt", "Pt", "Pt", "Pt", "Pt", "Pt", "Pt", "Pt", "Pt", "Pt", "Pt", "Pt", "Pt", "Pt", "Pt", "Pt", "Pt", "Pt", "Pt", "Pt", "Pt", "Pt", "Pt", "Pt", "Pt", "Pt", "Pt", "Pt", "Pt", "Pt", "Pt", "Pt", "Pt", "Pt", "Pt", "Pt", "Pt", "Pt", "Pt", "Pt", "Pt", "Pt", "Pt", "Pt", "Pt", "Pt", "Pt", "Pt", "Pt", "Pt", "Pt", "Pt", "Pt", "Pt", "Pt", "Pt", "Pt", "Pt", "Pt", "Pt", "Pt", "Pt", "Pt", "Pt", "Pt", "Pt", "Pt", "Pt", "Pt", "Pt", "Pt", "Pt", "Pt", "Pt", "Pt", "Pt", "Pt", "Pt", "Pt", "Pt", "Pt", "Pt", "Pt", "Pt", "Pt", "Pt", "Pt", "Pt"], "positions_A": [[-24.038, 3.917, 22.075], [-23.95, 5.915, 18.875], [-20.784, 4.892, 18.959], [-19.81, 3.913, 22.843], [-19.568, 6.664, 21.328], [-17.093, 5.184, 19.129], [-22.277, 7.798, 21.696], [-22.798, 10.182, 19.139], [-19.136, 9.016, 18.998], [-15.204, 4.1, 23.161], [-15.207, 6.741, 21.307], [-13.275, 5.249, 19.252], [-17.422, 8.135, 23.27], [-17.456, 10.643, 21.309], [-15.15, 9.148, 19.095], [-10.581, 3.85, 22.904], [-10.736, 6.685, 21.533], [-9.682, 4.965, 19.11], [-13.126, 8.11, 23.31], [-12.949, 10.608, 21.318], [-11.239, 8.901, 19.063], [0.012, -0.007, 16.708], [-0.042, 3.925, 16.719], [-2.046, 2.031, 16.709], [-3.928, -0.05, 16.675], [-1.936, 5.945, 16.72], [-4.071, 3.917, 16.709], [-6.038, 2.005, 16.761], [-7.947, -0.036, 16.819], [-9.971, -1.87, 16.716], [-5.979, 5.914, 16.625], [-7.935, 3.97, 16.743], [-9.912, 1.982, 16.704], [-12.046, -0.037, 16.718], [-14.024, -1.958, 16.738], [-11.948, 3.936, 16.67], [-13.932, 2.028, 16.716], [-13.952, 3.945, 14.765], [-13.952, 0.0, 14.765], [0.0, 1.973, 14.765], [-1.993, 0.0, 14.765], [0.0, 5.918, 14.765], [-1.993, 3.945, 14.765], [-3.986, 1.973, 14.765], [-5.979, 0.0, 14.765], [-7.972, -1.973, 14.765], [-3.986, 5.918, 14.765], [-5.979, 3.945, 14.765], [-7.972, 1.973, 14.765], [-9.966, 0.0, 14.765], [-11.959, -1.973, 14.765], [-9.966, 3.945, 14.765], [-11.959, 1.973, 14.765], [-11.959, 3.945, 12.806], [-11.959, 0.0, 12.806], [-13.952, -1.973, 12.806], [0.0, 0.0, 12.806], [-13.952, 1.973, 12.806], [0.0, 3.945, 12.806], [-1.993, 1.973, 12.806], [-3.986, 0.0, 12.806], [-5.979, 5.918, 12.806], [-1.993, 5.918, 12.806], [-3.986, 3.945, 12.806], [-5.979, 1.973, 12.806], [-7.972, 0.0, 12.806], [-9.966, -1.973, 12.806], [-7.972, 3.945, 12.806], [-9.966, 1.973, 12.806], [-9.966, 3.945, 10.847], [-9.966, 0.0, 10.847], [-11.959, -1.973, 10.847], [-13.952, 3.945, 10.847], [-11.959, 1.973, 10.847], [-13.952, 0.0, 10.847], [-15.945, -1.973, 10.847], [-1.993, 0.0, 10.847], [-3.986, 5.918, 10.847], [-15.945, 1.973, 10.847], [-1.993, 3.945, 10.847], [-3.986, 1.973, 10.847], [-5.979, 0.0, 10.847], [-7.972, -1.973, 10.847], [-5.979, 3.945, 10.847], [-7.972, 1.973, 10.847], [-7.972, 3.945, 8.894], [-7.972, 0.0, 8.894], [-9.966, -1.973, 8.894], [-11.959, 3.945, 8.894], [-9.966, 1.973, 8.894], [-11.959, 0.0, 8.894], [-13.952, -1.973, 8.894], [0.0, 0.0, 8.894], [-1.993, 5.918, 8.894], [-13.952, 1.973, 8.894], [0.0, 3.945, 8.894], [-1.993, 1.973, 8.894], [-3.986, 0.0, 8.894], [-5.979, 5.918, 8.894], [-3.986, 3.945, 8.894], [-5.979, 1.973, 8.894], [-5.979, 3.945, 7.0], [-5.979, 0.0, 7.0], [-7.972, -1.973, 7.0], [-9.966, 3.945, 7.0], [-7.972, 1.973, 7.0], [-9.966, 0.0, 7.0], [-11.959, -1.973, 7.0], [-13.952, 3.945, 7.0], [0.0, 5.918, 7.0], [-11.959, 1.973, 7.0], [-13.952, 0.0, 7.0], [0.0, 1.973, 7.0], [-1.993, 0.0, 7.0], [-3.986, 5.918, 7.0], [-1.993, 3.945, 7.0], [-3.986, 1.973, 7.0]]}, "structure_after_dft": {"cell_A": [[0.0, 7.891, 0.0], [-15.945, -3.945, 0.0], [0.0, 0.0, 30.31]], "symbols": ["I", "Pb", "I", "I", "Pb", "I", "I", "Pb", "I", "I", "Pb", "I", "I", "Pb", "I", "I", "Pb", "I", "I", "Pb", "I", "Pt", "Pt", "Pt", "Pt", "Pt", "Pt", "Pt", "Pt", "Pt", "Pt", "Pt", "Pt", "Pt", "Pt", "Pt", "Pt", "Pt", "Pt", "Pt", "Pt", "Pt", "Pt", "Pt", "Pt", "Pt", "Pt", "Pt", "Pt", "Pt", "Pt", "Pt", "Pt", "Pt", "Pt", "Pt", "Pt", "Pt", "Pt", "Pt", "Pt", "Pt", "Pt", "Pt", "Pt", "Pt", "Pt", "Pt", "Pt", "Pt", "Pt", "Pt", "Pt", "Pt", "Pt", "Pt", "Pt", "Pt", "Pt", "Pt", "Pt", "Pt", "Pt", "Pt", "Pt", "Pt", "Pt", "Pt", "Pt", "Pt", "Pt", "Pt", "Pt", "Pt", "Pt", "Pt", "Pt", "Pt", "Pt", "Pt", "Pt", "Pt", "Pt", "Pt", "Pt", "Pt", "Pt", "Pt", "Pt", "Pt", "Pt", "Pt", "Pt", "Pt", "Pt", "Pt", "Pt"], "positions_A": [[-24.077, 3.935, 22.111], [-23.932, 5.956, 18.812], [-20.767, 4.899, 18.894], [-19.837, 3.92, 22.725], [-19.454, 6.665, 21.235], [-17.029, 5.07, 19.009], [-22.124, 7.843, 21.667], [-22.804, 10.285, 19.101], [-19.146, 9.036, 18.942], [-15.21, 4.134, 23.06], [-15.264, 6.791, 21.235], [-13.271, 5.392, 19.239], [-17.483, 8.182, 23.314], [-17.469, 10.598, 21.262], [-15.14, 9.143, 19.029], [-10.584, 3.83, 22.806], [-10.745, 6.686, 21.476], [-9.656, 4.947, 19.077], [-13.186, 8.19, 23.187], [-12.95, 10.67, 21.165], [-11.207, 8.91, 19.002], [0.043, -0.027, 16.667], [-0.032, 3.914, 16.67], [-2.042, 2.042, 16.673], [-3.919, -0.077, 16.636], [-1.914, 5.941, 16.687], [-4.069, 3.916, 16.672], [-6.038, 2.011, 16.707], [-7.954, -0.043, 16.784], [-9.987, -1.892, 16.69], [-5.974, 5.913, 16.604], [-7.946, 3.972, 16.683], [-9.915, 1.994, 16.667], [-12.038, -0.042, 16.67], [-13.999, -1.965, 16.708], [-11.944, 3.931, 16.611], [-13.909, 2.03, 16.685], [-13.952, 3.945, 14.722], [-13.952, 0.0, 14.722], [0.0, 1.973, 14.722], [-1.993, 0.0, 14.722], [0.0, 5.918, 14.722], [-1.993, 3.945, 14.722], [-3.986, 1.973, 14.722], [-5.979, 0.0, 14.722], [-7.972, -1.973, 14.722], [-3.986, 5.918, 14.722], [-5.979, 3.945, 14.722], [-7.972, 1.973, 14.722], [-9.966, 0.0, 14.722], [-11.959, -1.973, 14.722], [-9.966, 3.945, 14.722], [-11.959, 1.973, 14.722], [-11.959, 3.945, 12.793], [-11.959, 0.0, 12.793], [-13.952, -1.973, 12.793], [0.0, 0.0, 12.793], [-13.952, 1.973, 12.793], [0.0, 3.945, 12.793], [-1.993, 1.973, 12.793], [-3.986, 0.0, 12.793], [-5.979, 5.918, 12.793], [-1.993, 5.918, 12.793], [-3.986, 3.945, 12.793], [-5.979, 1.973, 12.793], [-7.972, 0.0, 12.793], [-9.966, -1.973, 12.793], [-7.972, 3.945, 12.793], [-9.966, 1.973, 12.793], [-9.966, 3.945, 10.872], [-9.966, 0.0, 10.872], [-11.959, -1.973, 10.872], [-13.952, 3.945, 10.872], [-11.959, 1.973, 10.872], [-13.952, 0.0, 10.872], [-15.945, -1.973, 10.872], [-1.993, 0.0, 10.872], [-3.986, 5.918, 10.872], [-15.945, 1.973, 10.872], [-1.993, 3.945, 10.872], [-3.986, 1.973, 10.872], [-5.979, 0.0, 10.872], [-7.972, -1.973, 10.872], [-5.979, 3.945, 10.872], [-7.972, 1.973, 10.872], [-7.972, 3.945, 8.957], [-7.972, 0.0, 8.957], [-9.966, -1.973, 8.957], [-11.959, 3.945, 8.957], [-9.966, 1.973, 8.957], [-11.959, 0.0, 8.957], [-13.952, -1.973, 8.957], [0.0, 0.0, 8.957], [-1.993, 5.918, 8.957], [-13.952, 1.973, 8.957], [0.0, 3.945, 8.957], [-1.993, 1.973, 8.957], [-3.986, 0.0, 8.957], [-5.979, 5.918, 8.957], [-3.986, 3.945, 8.957], [-5.979, 1.973, 8.957], [-5.979, 3.945, 7.072], [-5.979, 0.0, 7.072], [-7.972, -1.973, 7.072], [-9.966, 3.945, 7.072], [-7.972, 1.973, 7.072], [-9.966, 0.0, 7.072], [-11.959, -1.973, 7.072], [-13.952, 3.945, 7.072], [0.0, 5.918, 7.072], [-11.959, 1.973, 7.072], [-13.952, 0.0, 7.072], [0.0, 1.973, 7.072], [-1.993, 0.0, 7.072], [-3.986, 5.918, 7.072], [-1.993, 3.945, 7.072], [-3.986, 1.973, 7.072]]}}], "notes_on_the_results": {"notes": ["a bond in the sheet has changed by over 10%, so the barriers only say where the free sheet's edges would lie"]}, "run_times": ["starting structure from the learned potential PET-MAD, 2 runs (101 to 117 atoms): 101 to 163 s each on 16 vCPUs (AMD EPYC, Intel Xeon).", "r²SCAN+rVV10 relaxation in our DFT code, 2 runs (101 to 117 atoms): 566 to 915 s each on 60 vCPUs (AMD EPYC).", "r²SCAN+rVV10 single point in our DFT code, 2 runs (101 to 117 atoms): 322 to 424 s each on 60 vCPUs (Intel Xeon).", "r²SCAN+rVV10 single points on the whole and its two parts in our DFT code, 2 runs (101 to 117 atoms): 225 to 382 s each on 60 vCPUs (AMD EPYC, Intel Xeon).", "HSE06 run on the free sheet of PbI₂ for its spin–orbit shifts, without the coupling, started from r²SCAN, in our DFT code (3 atoms): 760 s on 16 vCPUs (Intel Xeon).", "HSE06 run on the free sheet of PbI₂ for its spin–orbit shifts, with the coupling, started from r²SCAN, in our DFT code (3 atoms): 3,174 s on 16 vCPUs (Intel Xeon)."]}